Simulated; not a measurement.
{"formula": "FePt4Zn3", "space_group": "Pmma", "property": "magnetocrystalline anisotropy and orbital moments", "method": {"name": "r²SCAN with spin–orbit coupling, in the projected form, by second variation, summed by tetrahedra, without the spins' canting", "program": "dft", "known_error": "On 20 ferromagnetic metals in our tests, given their measured structures and orders, it had the measured easy direction for 16 and the anisotropy constant within a factor of two for 10, but another order can reverse its sign. r²SCAN has no unique form for spins that can tilt. On 60 random magnets with small cells, in the DFT code but with smearing, older PAW data and coarser k-meshes, the spin–orbit part in its multicollinear form, which we trust less, differed from the projected form's by a median of 21%, and had the other sign for 6."}, "notes": ["The anisotropy field is 2K/M, the magnetic hardness is √(K/μ₀M²), and the bound on the energy product is for a coercivity as large as that field.", "With so heavy an element, second variation can be a third off a self-consistent result.", "The anisotropy is for 0 K, and includes the dipolar energy. We haven't tested the orbital moments against measurements.", "An element's sites are numbered as they come in the structure.", "The remaining notes are on the crystal's structure and ground state.", "r²SCAN puts the magnetic metals Cr, Fe and Co too low in energy beside many of their compounds, so one that has been made can seem unstable, most of all where that element is among its competing phases.", "r²SCAN can give a metal moments that are too large, or that the real one lacks, and can choose the wrong order."], "values": {"anisotropy_constant_MJ_per_m3": 0.48, "anisotropy_energy_meV_per_magnetic_atom": 0.34, "easy_axis": "b", "hard_axis": "c", "direction_is_clear_of_the_k_point_error": true, "anisotropy_field_T": 3.1, "magnetic_hardness_parameter": 1.99, "bound_on_the_energy_product_kJ_per_m3": 30, "spin_magnetisation_T": 0.39, "orbital_moments_μB": {"spins along b": {"Fe": 0.036, "Pt1": 0.032, "Pt2": 0.031}, "spins along a": {"Fe": 0.052, "Pt1": 0.046, "Pt2": 0.022}}}, "structure": {"cell": {"a": 8.896, "b": 5.64, "c": 4.516}, "sites": [["Fe", "2a", 0, 0, 0], ["Pt", "4h", 0, 0.2492, 0.5], ["Pt", "4k", 0.25, 0.2493, 0.0879], ["Zn", "2b", 0, 0.5, 0], ["Zn", "2e", 0.25, 0, 0.5895], ["Zn", "2f", 0.25, 0.5, 0.5872]], "relaxed_in": "r²SCAN", "starting_structure": "a calculated one from the Alexandria database"}, "ground_state": {"method": "r²SCAN", "program": "dft", "energy_above_hull_meV_per_atom": 31, "magnetic_order": "ferromagnetic"}, "notes_on_the_results": {"notes": ["Spin–orbit coupling is added to the collinear state by second variation. In r²SCAN the spin moments within atomic spheres are Fe 3.41, Pt1 0.13, Pt2 0.13 μB.", "The easiest direction is b. Spins along a cost 0.340 meV per magnetic atom more, and along c, the hardest, 0.562. The barrier between the first two is K = 0.48 MJ/m³, to within about 0.09 from the k-points and how they are summed.", "In meV per magnetic atom, the energy along a less that along b is made of +0.48 from spin–orbit coupling in second variation with smearing, −0.13 from removing the smearing and −0.01 from the dipolar fields between the atoms (without a sample's shape). Half the change in each element's spin–orbit energy is Fe −0.01, Pt +0.72, Zn +0.01. That splits what two elements cause together equally between them, and would add up to the first part if second order were exact. Here the shares add up to +0.73, which is far from it, so they are at best a rough guide to which element causes the anisotropy.", "Orbital moments are means over a site's atoms, projected on orthogonalised (Löwdin) atomic orbitals, in second variation, and positive where parallel to the atom's spin.", "The dipolar part is summed over the spin density of the run without spin–orbit coupling. It leaves out each atom's field on itself, taking an atom to be all the points that lie nearest to it.", "In its projected form, r²SCAN sees the spin density only along the direction that is being tested, so a tilt of the spins away from that direction has no exchange field. Symmetry lets the spins cant when they lie along some of these directions. The projected form leaves out the energy of that canting, which can exceed the whole anisotropy, and reverse its sign.", "The finest k-mesh has 5,184 points. The directions' energies are summed on it by tetrahedra, which have no smearing but converge more slowly with the k-mesh. The density, the spin and orbital moments and the elements' shares have a Gaussian smearing of 0.1 eV. The PAW data and the cutoff, of 627 eV, are the defaults of the DFT code."]}, "run_times": {"this_property": ["r²SCAN single point (16 atoms, 192 k-points, spin-polarised): 41 s on 8 vCPUs (Intel Xeon).", "NumPy and SciPy, dipolar sum over the spin density: 9 s on 8 vCPUs (Intel Xeon).", "r²SCAN single point with force-theorem magnetic anisotropy, continued from the converged state, 2 runs (16 atoms, 192 k-points, spin-polarised): 6.8 min (1,536-point k-mesh for the non-self-consistent bands) and 15 min (5,184-point k-mesh for the non-self-consistent bands) on 8 vCPUs (Intel Xeon).", "Together these used 3.1 vCPU-hours."]}}